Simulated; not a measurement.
{"formula": "Ni3GaSn5", "space_group": "C2/m", "property": "plasma frequency and Fermi velocity", "method": {"name": "r²SCAN", "program": "The DFT code and BoltzTraP2 26.3.1", "known_error": "In our tests on 28 metals, its plasma frequencies missed the measured ones by 13% in the median and were mostly too high, most of all in the magnets Fe and FeSn, at 1.7 and 2.6 times the measured."}, "notes": ["BoltzTraP2 interpolated the bands from 1208 irreducible k-points. The sums over the Fermi surface are at 300 K, without spin–orbit coupling. The plasma frequency is Drude's, unscreened. All electrons are taken to have one mean free path λ, which isn't calculated. Correlations that make electrons heavier are left out.", "The remaining notes are on the crystal's structure and ground state.", "r²SCAN puts grey tin, the reference for Sn, about 0.1 eV per atom too far below white tin, the metal (against the real difference in Mehl et al., arXiv:2010.07168). So a metal's formation energy can be about 0.1 eV too high for each Sn atom, as our fit to measured intermetallics also finds, with a wide scatter. That changes its energy above the hull only where elemental Sn is a competing phase."], "values": {"plasma_frequency_eV": 4.22, "rms_fermi_velocity_1e5_m_per_s": 7.38, "resistivity_times_mean_free_path_1e-16_ohm_m2": 21.8, "lowest_plasma_frequency_eV": 3.71, "highest_plasma_frequency_eV": 4.87, "resistivity_times_mean_free_path_along_best_axis_1e-16_ohm_m2": 17.0, "resistivity_times_mean_free_path_along_worst_axis_1e-16_ohm_m2": 26.9}, "structure": {"cell": {"a": 10.962, "b": 8.559, "c": 9.129, "beta": 118.07}, "sites": [["Ni", "2a", 0, 0, 0], ["Ni", "2c", 0, 0, 0.5], ["Ni", "4i", 0.3163, 0, 0.3232], ["Ni", "4i", 0.3326, 0, 0.8268], ["Ga", "4i", 0.0882, 0, 0.3035], ["Sn", "4g", 0, 0.2892, 0], ["Sn", "4i", 0.2318, 0, 0.0167], ["Sn", "4i", 0.4359, 0, 0.6374], ["Sn", "8j", 0.1671, 0.2126, 0.6566]], "relaxed_in": "r²SCAN", "starting_structure": "a calculated one from the Alexandria database"}, "ground_state": {"method": "r²SCAN", "program": "dft", "energy_above_hull_meV_per_atom": 116, "magnetic_order": "none"}, "notes_on_the_results": {"notes": ["The plasma frequency is 4.87 eV at 12° from the normal to the bc plane, 4.00 at 12° from c and 3.71 along b, with a root mean square of 4.22. On their own k-mesh, these sums have 0.26 states per eV and atom at the Fermi level.", "The resistivity times λ is 17.0 × 10⁻¹⁶ Ω m² at 14° from the normal to the bc plane, 24.1 at 14° from c and 26.9 along b, with a harmonic mean of 21.8."]}, "run_times": {"this_property": ["r²SCAN single point with band energies, 8 runs (18 atoms, 147 k-points): from 30 s (bands at 65 k-points) to 2.7 min (bands at 604 k-points) on 16 vCPUs (Intel Xeon), summing to 13 min.", "BoltzTraP2, band interpolation and Boltzmann transport, 4 runs (18 atoms): from 3 s (7 bands, 65 irreducible k-points) to 11 s (8 bands, 1,208 irreducible k-points) on 4 vCPUs (AMD EPYC), summing to 30 s.", "Together these used 3.5 vCPU-hours."]}}